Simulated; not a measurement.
{"formula": "Pb3SnCl8", "space_group": "C2", "property": "electric field gradients and quadrupole couplings", "method": {"name": "r²SCAN+rVV10", "program": "dft", "known_error": "In our tests on 74 crystals, 83 quadrupole couplings of various elements lay typically 10% from the measured ones, and within 25% four times in five, though small ones can be far off."}, "notes": ["The gradients are for atoms at rest. Vzz is the tensor's principal value of largest size. A coupling is the size of eQVzz/h, for the isotope's tabulated quadrupole moment Q (Stone, IAEA, INDC(NDS)-0833, 2021). A site's number counts its element's sites in the structure's order.", "Spin–orbit coupling is left out, which can move the gradients at and beside Pb and Sn. In our tests it moved some heavy elements' by next to nothing, and Bi's in Bi₂Se₃ by over half.", "We haven't compared a gradient at Pb1, Pb2 and Pb3 with measurement, so the known error doesn't cover it.", "The remaining notes are on the crystal's structure and ground state.", "Without spin–orbit coupling, the gap in r²SCAN+rVV10 of a halide of Tl or Pb is typically about 10% too narrow.", "With spin–orbit coupling a gap in r²SCAN+rVV10 is usually too narrow, so it needn't be nearer the real one than the gap without."], "caution": "Some of these results are doubtful; see the notes after them.", "structure": {"cell": {"a": 9.054, "b": 13.51, "c": 6.767, "beta": 125.66}, "sites": [["Pb", "2a", 0, 0, 0], ["Pb", "2a", 0, 0.4314, 0], ["Pb", "2b", 0, 0.7439, 0.5], ["Sn", "2b", 0, 0.3133, 0.5], ["Cl", "4c", 0.13, 0.1812, 0.3623], ["Cl", "4c", 0.1364, 0.5696, 0.8538], ["Cl", "4c", 0.1906, 0.9248, 0.4976], ["Cl", "4c", 0.1986, 0.8206, 0.0042]], "relaxed_in": "r²SCAN+rVV10", "starting_structure": "a calculated one from the Alexandria database"}, "values": {"sites": {"Pb1": {"Vzz_1e21_V_per_m2": -6.0, "asymmetry": 0.04}, "Pb2": {"Vzz_1e21_V_per_m2": 5.75, "asymmetry": 0.34}, "Pb3": {"Vzz_1e21_V_per_m2": 4.97, "asymmetry": 0.02}, "Sn": {"Vzz_1e21_V_per_m2": 7.55, "asymmetry": 0.97}, "Cl1": {"Vzz_1e21_V_per_m2": 9.54, "asymmetry": 0.68, "Vzz_axis": "towards a neighbouring Sn", "isotope": "35Cl", "quadrupole_coupling_size_MHz": 18.9, "highest_NQR_line_MHz": 10.1}, "Cl2": {"Vzz_1e21_V_per_m2": -8.06, "asymmetry": 0.84, "Vzz_axis": "at 85° to its shortest bond (to Pb)", "isotope": "35Cl", "quadrupole_coupling_size_MHz": 15.9, "highest_NQR_line_MHz": 8.85}, "Cl3": {"Vzz_1e21_V_per_m2": 5.79, "asymmetry": 0.77, "Vzz_axis": "at 18° to its shortest bond (to Pb)", "isotope": "35Cl", "quadrupole_coupling_size_MHz": 11.4, "highest_NQR_line_MHz": 6.25}, "Cl4": {"Vzz_1e21_V_per_m2": 5.48, "asymmetry": 0.65, "Vzz_axis": "at 12° to its shortest bond (to Sn)", "isotope": "35Cl", "quadrupole_coupling_size_MHz": 10.8, "highest_NQR_line_MHz": 5.78}}}, "ground_state": {"method": "r²SCAN+rVV10", "program": "dft", "energy_above_hull_meV_per_atom": 51, "magnetic_order": "none"}, "notes_on_the_results": {"notes": ["By Löwdin's projections, Cl1's p orbital along the axis of Vzz holds 1.68 electrons, and the two across it 1.88 each on average; Cl2's p orbital along the axis of Vzz holds 1.94 electrons, and the two across it 1.77 each on average; Cl3's p orbital along the axis of Vzz holds 1.74 electrons, and the two across it 1.86 each on average. These counts move charge from anions to cations, so they compare only between sites with like neighbours, and to about 0.03 electron. In our tests such counts followed large changes of a gradient, but not always those of about 10%.", "Where the asymmetry is near 1, Vzz's sign and axis say little.", "The remaining notes are on the crystal's structure and ground state.", "The crystal's relaxation began in space group P1 with 12 atoms in the primitive cell, and ended within 0.03 Å of the higher symmetry of space group C2.", "Started from a learned potential's guess instead, DFT relaxes the crystal into another form, with space group C2 and 27.98 Å³ per atom, which is 7 meV per atom lower, and which the energy above the hull doesn't count."]}, "run_times": {"this_property": ["r²SCAN+rVV10 single point with electric field gradients (12 atoms, 150 k-points): 29 s on 16 vCPUs (Intel Xeon).", "r²SCAN+rVV10 single point (12 atoms, 150 k-points): 38 s on 16 vCPUs (Intel Xeon).", "Together these used 18 vCPU-minutes."]}}